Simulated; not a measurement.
{"formula": "PbCl2", "space_group": "Pnma", "property": "relaxed structure and ground state", "method": {"name": "r²SCAN", "program": "ABINIT 10.8.3", "in_general": "The crystal is relaxed with density functional theory in ABINIT, a plane-wave PAW code, using r²SCAN, a meta-GGA functional, with spin. DFT starts from a learned potential's guess (PET-MAD or PET-OMat) where that lies near the starting structure, and from the starting structure too where the guess goes far. A few collinear magnetic orders are tried wherever a moment survives, and the relaxation keeps the starting symmetry unless such an order lowers it. All this is at 0 K, for perfectly ordered crystals, without zero-point energy, spin–orbit coupling, a Hubbard U or long-range dispersion forces. ABINIT's PAW files are the JTH set, which was made with PBE.", "caveats": ["Spin–orbit coupling, which is left out, may narrow this gap. In our tests on 186 insulators with lead, pooled over methods from PBE and r²SCAN to hybrids and G₀W₀, it took 0.3 eV off the gap in the median, and up to 1.4."]}, "values": {"volume_Å3_per_atom": 26.72, "density_g_per_cm3": 5.76, "formation_energy_eV_per_atom": -1.399, "band_gap_eV": 4.31, "least_direct_gap_eV": 4.44, "magnetic_order": "none"}, "structure": {"cell": {"a": 7.665, "b": 4.558, "c": 9.176}, "sites": [["Pb", "4c", 0.237, 0.25, 0.0905], ["Cl", "4c", 0.0167, 0.25, 0.8417], ["Cl", "4c", 0.1419, 0.25, 0.422]], "relaxed_in": "r²SCAN", "starting_structure": "a measured one from the Crystallography Open Database", "before_relaxation": {"space_group": "Pnma", "cell": {"a": 7.608, "b": 4.525, "c": 9.03}, "sites": [["Pb", "4c", 0.2383, 0.25, 0.0956], ["Cl", "4c", 0.0232, 0.25, 0.837], ["Cl", "4c", 0.139, 0.25, 0.4258]]}}, "measured": ["Measured at an unlisted temperature: a = 7.608 Å, b = 4.525 Å and c = 9.030 Å (Wyckoff, Crystal Structures, volume 1, 1963; COD 9009195). The relaxed volume is 3.1% larger. In the measured cell, the relaxed fractional coordinates put every atom within 0.07 Å of its measured place."], "notes_on_the_results": {"notes": ["Relaxed PbCl₂: space group Pnma, 12 atoms in the primitive cell, 26.72 Å³ per atom, 5.76 g/cm³", "Neighbours: Pb has 7 Cl at 2.84 to 3.13 Å [2 more Cl at 3.75 Å]. Cl1 has 3 Pb (1 at 2.84 and 2 at 3.06 Å). Cl2 has 4 Pb (2 at 2.91, 1 at 3.11 and 1 at 3.13 Å).", "Formation energy: −1.399 eV per atom, from fcc Pb (space group Fm-3m) and Cl₂ molecules.", "Magnetism: no moments survive from a start with parallel spins.", "Band gap (r²SCAN): 4.31 eV, indirect, from a point near k = (0, 0.5, 0.17) to a point near k = (0.38, 0, 0.39). The least direct gap is 4.44 eV, at a point near k = (0.41, 0, 0.39). Spin–orbit coupling, which is left out, may narrow this gap. In our tests on 186 insulators with lead, pooled over methods from PBE and r²SCAN to hybrids and G₀W₀, it took 0.3 eV off the gap in the median, and up to 1.4. Here k is in the reciprocal axes of the conventional cell."]}, "run_times": {"this_calculation": ["ABINIT, r²SCAN single point (12 atoms, 16 k-points, spin-polarised, light settings): 3.1 min on 16 vCPUs (Intel Xeon).", "The learned potential PET-OMat, finite-difference Hessian to precondition DFT's relaxation, 2 runs (12 atoms): 8 to 11 s each on 4 vCPUs (AMD EPYC).", "ABINIT, r²SCAN relaxation, 2 runs (12 atoms): 7.8 min (16 k-points, 4 steps) and 10 min (60 k-points, 3 steps) on 16 vCPUs (Intel Xeon).", "ABINIT, r²SCAN single point with band energies (12 atoms, 45 k-points, bands at 204 k-points): 9.5 min on 16 vCPUs (Intel Xeon).", "Together these used 8.2 vCPU-hours."]}}